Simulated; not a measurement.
{"formula": "Y6Mg5Sb", "space_group": "Cmmm", "property": "Bader charges", "method": {"name": "r²SCAN, with Bader's analysis of the density", "program": "our DFT code", "known_error": "In our tests on over 100 crystals, our DFT code's and VASP's mean charges of an element differed by 0.01 e in the median, and by about 0.3 e at most, in perchlorates, where our DFT code's match a calculation with all the electrons."}, "notes": ["Sites are numbered by element in the order of the structure's list, and are given only where an element's atoms differ by 0.05 e or more.", "A Bader charge is not an oxidation state: in a salt it's usually smaller, and in an alloy it also counts how the atoms share the space.", "Our own script averages the atoms' charges, and gives any maximum of the density on a bond between two like atoms of a non-metal or metalloid to those atoms.", "Electrons between the atoms, as in an electride, count as an atom's unless the density has a maximum there.", "The values leave out spin–orbit coupling."], "values": {"mean_charges_e": {"Y": 1.06, "Mg": -0.82, "Sb": -2.27}, "charges_of_unlike_sites_e": {"Y1": 1.1, "Y2": 1.05, "Mg1": -0.91, "Mg2": -0.78, "Mg3": -0.82}, "mean_basin_volumes_Å3": {"Y": 22.6, "Mg": 28.9, "Sb": 44.5}}, "structure": {"cell": {"a": 5.37, "b": 16.169, "c": 7.479}, "sites": [["Y", "4k", 0, 0, 0.254], ["Y", "8n", 0, 0.3347, 0.2476], ["Mg", "2b", 0.5, 0, 0], ["Mg", "4i", 0, 0.1651, 0], ["Mg", "4j", 0, 0.1761, 0.5], ["Sb", "2c", 0.5, 0, 0.5]], "relaxed_in": "r²SCAN", "starting_structure": "a calculated one from the Alexandria database"}, "ground_state": {"method": "r²SCAN", "program": "our DFT code", "energy_above_hull_meV_per_atom": 41, "magnetic_order": "none"}, "run_times": {"this_property": ["Our DFT code, r²SCAN single point with Bader charges (12 atoms, 270 k-points): 13 s on 16 vCPUs (AMD EPYC)."]}}